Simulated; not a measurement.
{"formula": "Zr3Pd4Sb4", "space_group": "I-42m", "property": "electronic permittivity and Born charges", "method": {"name": "HSE06 perturbation theory, with the ions held, on the structure from r²SCAN", "program": "dft", "known_error": "In our tests of HSE06 on 19 crystals without moments, the electronic permittivity was typically 2% from the measured one, and at worst 35% too low."}, "notes": ["The structure's stability wasn't tested in HSE06.", "The values leave out spin–orbit coupling."], "caution": "Some of these results are doubtful; see the notes after them.", "values": {"electronic_permittivity": null, "refractive_index": null, "principal_refractive_indices": null, "birefringence": null, "reflectance_below_the_gap": null, "electronic_polarisability_Å3_per_formula_unit": null, "electronic_permittivity_tensor": null, "born_charges_e": null}, "structure": {"cell": {"a": 6.347, "c": 12.518}, "sites": [["Zr", "2a", 0, 0, 0], ["Zr", "4d", 0, 0.5, 0.25], ["Pd", "8i", 0.2401, 0.2401, 0.1288], ["Sb", "4c", 0, 0.5, 0], ["Sb", "4e", 0, 0, 0.2604]], "relaxed_in": "r²SCAN", "starting_structure": "a calculated one from the Open Quantum Materials Database"}, "ground_state": {"method": "r²SCAN", "program": "dft", "energy_above_hull_meV_per_atom": 0, "magnetic_order": "none"}, "notes_on_the_results": {"notes": ["Those differ slightly, which adds to the error of any difference between the runs, and can by itself fail a check.", "The numbers that follow are only as calculated, and are too unsure to count as results. The response to a field didn't converge with the k-points of our usual mesh, and no finer one was run.", "Electronic permittivity ε∞, with the ions held: 15.39 in the plane of a and b and 15.18 along c, with a mean of 15.32. Well below the gap and above the vibrations, the mean gives a refractive index of 3.914, and the birefringence is 0.027, with the lower index for a field along c.", "Born charges in e, as means over directions: Zr1 +2.96 (principal values +2.29, +3.30 and +3.30), Zr2 +2.90, Pd −2.69 (principal values −2.89, −2.86 and −2.33), Sb1 +0.26 (principal values −0.11, −0.08 and +0.96), Sb2 +0.75 (principal values +0.46, +0.68 and +1.11).", "Where the gap without exact exchange is narrow or closed, as it is here, HSE06's electronic permittivity can be far off.", "The remaining notes are on the crystal's structure and ground state.", "Without spin–orbit coupling, a narrow gap in r²SCAN of a compound of Sb, Te, Hg or Tl can be too wide as well as too narrow."]}, "run_times": {"this_property": ["HSE06 single point (11 atoms, 32 k-points): 35 s on 16 vCPUs (Intel Xeon).", "HSE06 DFPT permittivity and Born charges with their ground state (11 atoms, 32 k-points): 10 min on 32 vCPUs (Intel Xeon).", "r²SCAN DFPT permittivity and Born charges with their ground state (11 atoms, 32 k-points): 5.9 min on 4 vCPUs (Intel Xeon).", "r²SCAN DFPT permittivity and Born charges with their ground state (11 atoms, 5×5×5 k-mesh, further k-points of its own for the field's response): 78 s on 16 vCPUs (Intel Xeon).", "Together these used 6.2 vCPU-hours."]}}